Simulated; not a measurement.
{"formula": "Tl2MoOF5", "space_group": "I4mm", "property": "band gap", "method": {"name": "HSE06, without phonons or spin–orbit coupling", "program": "dft", "known_error": "In our one test on a magnet of a 4d or 5d metal HSE06's gap was about 2 eV wider than the measured one, and in 44 magnetic insulators of 3d metals it missed by 0.7 eV on average."}, "notes": ["The least direct gap is taken within one spin.", "Spin–orbit coupling, which is left out, may narrow this gap.", "In our tests on 202 insulators with thallium, it took 0.15 eV off the gap in the median, and up to 1.0.", "Excitations within a partly filled d shell can absorb light far below this gap.", "An atomic sphere holds only a third to three quarters of a 4d or 5d ion's spin.", "Coordinates of k are in the reciprocal axes of the conventional cell.", "The remaining notes are on the crystal's structure and ground state.", "r²SCAN+U+rVV10 can choose the wrong magnetic order, or give one to a crystal that really has none.", "A U can give moments to a compound with one d electron that really has none, as it does the metal SrVO₃, and VO₂, whose ions really pair."], "caution": "The crystal's structure or ground state is in some doubt; see the notes after the results.", "structure": {"cell": {"a": 6.021, "c": 8.596}, "sites": [["Tl", "4b", 0, 0.5, 0], ["Mo", "2a", 0, 0, 0.2529], ["O", "2a", 0, 0, 0.4514], ["F", "2a", 0, 0, 0.0179], ["F", "8c", 0.2289, 0.2289, 0.2249]], "relaxed_in": "r²SCAN+U+rVV10 (U = 2.7 eV on Mo)", "starting_structure": "a calculated one from the Alexandria database"}, "values": {"band_gap_eV": 3.12, "gap_type": "indirect", "valence_top_at": "zone-boundary point k = (0.5, 0.5, 0.5)", "conduction_bottom_at": "Γ", "least_direct_gap_eV": 3.24, "least_direct_gap_at": "Γ", "band_gap_with_spin_orbit_eV": null, "sizes_of_the_largest_moments_within_atomic_spheres_μB": {"Mo": 0.45}}, "ground_state": {"method": "r²SCAN+U+rVV10", "program": "dft", "energy_above_hull_meV_per_atom": 18, "band_gap_eV": 2.61, "band_gap_with_spin_orbit_eV": 2.58, "magnetic_order": "ferromagnetic", "kind_of_order_is_decided_in_this_method": false}, "notes_on_the_results": {"notes": ["Both edges belong to the majority spin.", "HSE06 with spin–orbit coupling isn't set up here for magnets. The change that the coupling makes in r²SCAN+U+rVV10 would leave a gap of 3.09 eV, but what it does to this partly filled shell there needn't hold in HSE06.", "The remaining notes are on the crystal's structure and ground state.", "The crystal's strongest bonds, judged by their lengths, formed layers before its relaxation, and now form a three-dimensional network.", "The magnetic order is undecided, since the lowest states are too close to rank with confidence.", "The gap depends on the order: in r²SCAN+U+rVV10 and on the same k-points, another state, with opposed spins and no net moment, has a gap that is 0.13 eV wider.", "The gap in r²SCAN+U+rVV10 may be too narrow, but a U on Mo or W can also open a gap in a crystal that is really a metal."]}, "run_times": {"this_property": ["HSE06 single point with band energies (9 atoms, 75 k-points, bands at 4 k-points, spin-polarised): 23 s on 16 vCPUs (AMD EPYC)."]}}